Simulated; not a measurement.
{"formula": "Sr2PdPt2", "space_group": "C2/c", "property": "plasma frequency and Fermi velocity", "method": {"name": "r²SCAN", "program": "The DFT code and BoltzTraP2 26.3.1", "known_error": "In our tests on 28 metals, its plasma frequencies missed the measured ones by 13% in the median and were mostly too high, most of all in the magnets Fe and FeSn, at 1.7 and 2.6 times the measured."}, "notes": ["BoltzTraP2 interpolated the bands from 5066 irreducible k-points. The sums over the Fermi surface are at 300 K, without spin–orbit coupling. The plasma frequency is Drude's, unscreened. All electrons are taken to have one mean free path λ, which isn't calculated. Correlations that make electrons heavier are left out."], "structure": {"cell": {"a": 9.616, "b": 5.745, "c": 8.606, "beta": 103.23}, "sites": [["Sr", "8f", 0.1516, 0.1361, 0.1546], ["Pd", "4e", 0, 0.6398, 0.25], ["Pt", "8f", 0.1298, 0.368, 0.5046]], "relaxed_in": "r²SCAN", "starting_structure": "a calculated one from the Alexandria database"}, "values": {"plasma_frequency_eV": 2.75, "rms_fermi_velocity_1e5_m_per_s": 4.41, "resistivity_times_mean_free_path_1e-16_ohm_m2": 31.7, "lowest_plasma_frequency_eV": 2.26, "highest_plasma_frequency_eV": 3.45, "resistivity_times_mean_free_path_along_best_axis_1e-16_ohm_m2": 20.5, "resistivity_times_mean_free_path_along_worst_axis_1e-16_ohm_m2": 44.0}, "ground_state": {"method": "r²SCAN", "program": "dft", "energy_above_hull_meV_per_atom": 56, "magnetic_order": "none"}, "notes_on_the_results": {"notes": ["The plasma frequency is 3.45 eV at 10° from a, 2.39 along b and 2.26 at 10° from the normal to the ab plane, with a root mean square of 2.75. On their own k-mesh, these sums have 0.35 states per eV and atom at the Fermi level.", "The resistivity times λ is 20.5 × 10⁻¹⁶ Ω m² at 13° from a, 43.1 along b and 44.0 at 13° from the normal to the ab plane, with a harmonic mean of 31.7.", "The remaining notes are on the crystal's structure and ground state.", "Another structure of this formula, one from Alexandria in space group Immm, lies 41 meV per atom below the crystal."]}, "run_times": {"this_property": ["r²SCAN single point with band energies, 14 runs (10 atoms, 196 k-points): from 9 s (bands at 113 k-points) to 34 s (bands at 1,013 k-points) on 16 vCPUs, summing to 5.2 min.", "BoltzTraP2, band interpolation and Boltzmann transport, 4 runs (10 atoms, 4 bands): from 3 s (113 irreducible k-points) to 16 s (1,800 irreducible k-points) on 4 vCPUs (AMD EPYC), summing to 29 s.", "BoltzTraP2, band interpolation and Boltzmann transport (10 atoms, 4 bands, 5,066 irreducible k-points): 66 s on 32 vCPUs (AMD EPYC).", "Together these used 2.0 vCPU-hours."]}}